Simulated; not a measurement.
{"formula": "La6Zn2In", "space_group": "Immm", "property": "Bader charges", "method": {"name": "r²SCAN, with Bader's analysis of the density", "program": "our DFT code", "known_error": "In our tests on over 100 crystals, our DFT code's and VASP's mean charges of an element differed by 0.01 e in the median, and by about 0.3 e at most, in perchlorates, where our DFT code's match a calculation with all the electrons."}, "notes": ["Sites are numbered by element in the order of the structure's list, and are given only where an element's atoms differ by 0.05 e or more.", "A Bader charge is not an oxidation state: in a salt it's usually smaller, and in an alloy it also counts how the atoms share the space.", "Our own script averages the atoms' charges, and gives any maximum of the density on a bond between two like atoms of a non-metal or metalloid to those atoms.", "Electrons between the atoms, as in an electride, count as an atom's unless the density has a maximum there."], "structure": {"cell": {"a": 10.278, "b": 10.225, "c": 10.875}, "sites": [["La", "8l", 0, 0.2179, 0.1861], ["La", "8m", 0.2945, 0, 0.2399], ["La", "8n", 0.3115, 0.2743, 0], ["Zn", "4e", 0.1288, 0, 0], ["Zn", "4i", 0, 0, 0.3812], ["In", "2b", 0, 0.5, 0.5], ["In", "2d", 0.5, 0, 0.5]], "relaxed_in": "r²SCAN", "starting_structure": "a calculated one from the Alexandria database"}, "values": {"mean_charges_e": {"La": 0.74, "Zn": -1.29, "In": -1.84}, "charges_of_unlike_sites_e": {"La1": 0.76, "La2": 0.63, "La3": 0.82, "Zn1": -1.22, "Zn2": -1.35, "In1": -1.74, "In2": -1.94}, "mean_basin_volumes_Å3": {"La": 31.2, "Zn": 27.8, "In": 42.9}}, "ground_state": {"method": "r²SCAN", "program": "our DFT code", "energy_above_hull_meV_per_atom": 59, "magnetic_order": "none"}, "run_times": {"this_property": ["Our DFT code, r²SCAN single point with Bader charges (18 atoms, 192 k-points): 20 s on 16 vCPUs (AMD EPYC)."]}}